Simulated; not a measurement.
{"formula": "CaScPdPt", "space_group": "F-43m", "property": "Bader charges", "method": {"name": "r²SCAN, with Bader's analysis of the density", "program": "our DFT code", "known_error": "In our tests on over 100 crystals, our DFT code's and VASP's mean charges of an element differed by 0.01 e in the median, and by about 0.3 e at most, in perchlorates, where our DFT code's match a calculation with all the electrons."}, "notes": ["A Bader charge is not an oxidation state: in a salt it's usually smaller, and in an alloy it also counts how the atoms share the space.", "Our own script averages the atoms' charges, and gives any maximum of the density on a bond between two like atoms of a non-metal or metalloid to those atoms.", "Electrons between the atoms, as in an electride, count as an atom's unless the density has a maximum there.", "The values leave out spin–orbit coupling."], "values": {"mean_charges_e": {"Ca": 1.32, "Sc": 1.63, "Pd": -1.18, "Pt": -1.77}, "mean_basin_volumes_Å3": {"Ca": 11.8, "Sc": 11.3, "Pd": 24.4, "Pt": 28.8}}, "structure": {"cell": {"a": 6.733}, "sites": [["Ca", "4a", 0, 0, 0], ["Sc", "4b", 0.5, 0.5, 0.5], ["Pd", "4c", 0.25, 0.25, 0.25], ["Pt", "4d", 0.75, 0.75, 0.75]], "relaxed_in": "r²SCAN", "starting_structure": "a calculated one from the Alexandria database"}, "ground_state": {"method": "r²SCAN", "program": "our DFT code", "energy_above_hull_meV_per_atom": 77, "magnetic_order": "none"}, "run_times": {"this_property": ["Our DFT code, r²SCAN single point with Bader charges (4 atoms, 14×14×14 k-mesh): 8 s on 4 vCPUs (AMD EPYC)."]}}